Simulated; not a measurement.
{"formula": "CsRbFe2Cl8", "space_group": "C2/m", "property": "refractive index and optical absorption", "method": {"name": "r²SCAN+U+rVV10 by independent particles, moved to HSE06's gap, without excitons, local fields, phonons or spin–orbit coupling", "program": "dft", "known_error": "We have no test on magnets, and in our tests on 54 other crystals with direct gaps over 1.2 eV, it missed the refractive index measured below the gap by 3% on average."}, "notes": ["In a magnet one shift for all transitions is crude, and those within an ion's own shell, which colour many such crystals, are missing.", "The onsets share the error of HSE06's gap. In our tests on 44 magnetic insulators of 3d metals, HSE06 missed the measured gap, mostly an edge of absorption, by 0.7 eV on average, and was usually too wide.", "The remaining notes are on the crystal's structure and ground state.", "In our tests on five chlorides and bromides, the gap in r²SCAN with a U was up to 1.5 eV too narrow.", "r²SCAN+U+rVV10 can choose the wrong magnetic order, or give one to a crystal that really has none."], "caution": "The crystal's structure or ground state is in some doubt; see the notes after the results.", "values": {"refractive_index_at_long_wavelengths": 1.69, "electronic_permittivity": 2.86, "refractive_index_at_589_nm": 1.74, "refractive_index_at_589_nm_by_polarisation": {"along a": 1.72, "along b": 1.74, "along c": 1.75}, "birefringence_at_long_wavelengths": 0.026, "birefringence_at_589_nm": 0.03, "abbe_number": 17, "onset_of_direct_absorption_at_1_per_μm_eV": 3.8, "onset_above_band_gap_eV": 0.15, "onset_of_direct_absorption_at_10_per_μm_eV": 3.91, "direct_absorption_at_589_nm_per_μm": 0, "efficiency_of_an_ideal_solar_cell_0.5_μm_thick_by_direct_absorption_percent": 0.3}, "structure": {"cell": {"a": 9.98, "b": 7.14, "c": 10.941, "beta": 92.08}, "sites": [["Cs", "2a", 0, 0, 0], ["Rb", "2c", 0, 0, 0.5], ["Fe", "4i", 0.4526, 0, 0.7416], ["Cl", "4i", 0.3328, 0, 0.5679], ["Cl", "4i", 0.3425, 0, 0.9135], ["Cl", "8j", 0.0851, 0.2521, 0.7433]], "relaxed_in": "r²SCAN+U+rVV10 (U = 2.5 eV on Fe)", "starting_structure": "a calculated one from the Alexandria database"}, "ground_state": {"method": "r²SCAN+U+rVV10", "program": "dft", "energy_above_hull_meV_per_atom": 33, "magnetic_order": "antiferromagnetic"}, "notes_on_the_results": {"notes": ["Every transition is moved up by 0.90 eV, which makes the least direct gap 3.71 eV, as in HSE06. The band gap in HSE06 is 3.65 eV, and without phonons nothing is absorbed between the two.", "The transition across r²SCAN+U+rVV10's least direct gap is weak: its Kane energy 2|p|²/m is 0.02 eV, as a mean over polarisations. That is summed over the 2 transitions within about 0.03 eV of the lowest. The first transition at that point whose mean Kane energy is 1 eV or more lies 2.51 eV higher.", "The polarisations' onsets lie close together: their spread, from where one reaches 1 per μm to where all do, is 0.02 eV.", "Up to 11 eV, the mean ε₂, smoothed by 0.1 eV, has peaks of 3.1 at 4.1 eV, 1.8 at 6.1 eV and 2.6 at 7.0 eV.", "The remaining notes are on the crystal's structure and ground state.", "The crystal's relaxation moved far from the starting structure."]}, "run_times": {"this_property": ["HSE06 single point with band energies (24 atoms, 12 k-points, bands at 6 k-points, spin-polarised): 2.3 min on 32 vCPUs (Intel Xeon).", "r²SCAN+U+rVV10 single point with independent-particle optics (24 atoms, 64 k-points, 32-point k-mesh for the optics, 260 bands, k·p interpolation between the k-points, spin-polarised): 2.8 min on 16 vCPUs (Intel Xeon).", "r²SCAN+U+rVV10 single point with independent-particle optics (24 atoms, 64 k-points, 1 k-point for the optics, 75 empty bands, spin-polarised): 2.0 min on 16 vCPUs (Intel Xeon).", "Together these used 2.5 vCPU-hours."]}}